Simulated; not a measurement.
{"formula": "Zr4Nb2Ga3C3", "space_group": "C2/c", "property": "orbital make-up of the electronic states", "method": {"name": "r²SCAN, with Löwdin's projections of the states", "program": "our DFT code", "known_error": "In our tests on 61 crystals, our DFT code and VASP agreed within 0.05 eV on a centre and 1 point on a share nine times in ten, but another choice of orbitals often changes a share by 10 to 60% of itself, and typically moves a centre by 0.1 eV, or by 0.3 for an early metal's d and 0.7 for a metal's p."}, "notes": ["Our DFT code projects the states on free atoms' orbitals, made orthogonal by Löwdin's method, and our own script averages over energy, so counts and shares are approximate.", "A shell's centre is the mean energy of the middle 80% of its filled states, over all its element's atoms, and its marks are the means around their 10% and 90% points. Its count includes its share of the bonds, so a formally empty shell has one too.", "Energies are from the Fermi level, and states are counted down to −17 eV. A shell may have gaps between its marks, so its centre is a mean and needn't be a level. Weight in a distant band can pull a mark far out, and the centre too.", "Densities of states are of both spins, and are converged to about 5%, except beside narrow peaks and in dips. Those at the Fermi level are averaged over about 0.1 eV, so beside a steep edge they take in its tail.", "The rest of the states lies in shells that aren't named, such as most elements' outer s, or in no orbital, as between the atoms. Most metals' empty p shells aren't projected on, so their neighbours' counts and shares take in part of that weight."], "values": {"filled_shells": {"Zr 4d": {"electrons_per_atom": 2.9, "centre_eV": -2.64, "lower_mark_eV": null, "upper_mark_eV": -0.5}, "Nb 4d": {"electrons_per_atom": 4.0, "centre_eV": -2.86, "lower_mark_eV": null, "upper_mark_eV": -0.7}, "Ga 4s": {"electrons_per_atom": 1.2, "centre_eV": -6.08, "lower_mark_eV": -8.4, "upper_mark_eV": -2.9}, "Ga 4p": {"electrons_per_atom": 2.2, "centre_eV": -2.35, "lower_mark_eV": null, "upper_mark_eV": -0.8}, "C 2p": {"electrons_per_atom": 3.2, "centre_eV": -3.68, "lower_mark_eV": -4.8, "upper_mark_eV": -2.3}}, "states_at_the_fermi_level_per_eV_per_atom": 0.34, "mean_states_per_eV_per_atom_in_ranges_from_the_fermi_level": {"−1.5 to 0 eV": 0.51, "−0.3 to 0 eV": 0.39, "0 to 0.3 eV": 0.3, "0 to 1.5 eV": 0.4}, "shares_at_the_fermi_level_percent": {"Zr 4d": 51, "Nb 4d": 29, "Ga 4p": 11, "C 2p": 3, "Ga 4s": 1, "the rest": 4}, "states_at_the_fermi_level_per_eV_per_atom_of_its_element": {"Zr 4d": 0.52, "Nb 4d": 0.6, "Ga 4s": 0.014, "Ga 4p": 0.15, "C 2p": 0.04}}, "structure": {"cell": {"a": 9.804, "b": 5.667, "c": 14.183, "beta": 103.34}, "sites": [["Zr", "8f", 0.1152, 0.0792, 0.0952], ["Zr", "8f", 0.2161, 0.0856, 0.4048], ["Nb", "8f", 0.0584, 0.4148, 0.9189], ["Ga", "4e", 0, 0.8696, 0.25], ["Ga", "8f", 0.1437, 0.4388, 0.2487], ["C", "4c", 0.25, 0.25, 0], ["C", "8f", 0.0822, 0.2533, 0.5001]], "relaxed_in": "r²SCAN", "starting_structure": "a calculated one from the Open Quantum Materials Database"}, "ground_state": {"method": "r²SCAN", "program": "our DFT code", "energy_above_hull_meV_per_atom": 1, "magnetic_order": "none"}, "notes_on_the_results": {"notes": ["Part of Zr 4d lies far down, among the s bands, which pull its lower mark down to −7.4 eV, so that isn't given as a value.", "Part of Nb 4d lies far down, among the s bands, which pull its lower mark down to −7.3 eV, so that isn't given as a value.", "Part of Ga 4p lies far down, among the s bands, which pull its lower mark down to −6.5 eV, so that isn't given as a value.", "Within 1.5 eV of the Fermi level the density of states, per eV and atom and averaged over about 0.1 eV, is highest (0.93) at −1.45 eV. It stays above half of that from −2.18 to −1.02 eV, which reaches beyond those 1.5 eV. Within 1.5 eV of the Fermi level it is lowest (0.27) at +0.45 eV."]}, "run_times": {"this_property": ["Our DFT code, r²SCAN single point with density of states (24 atoms, 8×8×8 k-mesh, 14×14×14 k-mesh for the density of states): 16 min on 16 vCPUs (Intel Xeon)."]}}